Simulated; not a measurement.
{"formula": "Sr2ScNbO6", "space_group": "C2/m", "property": "lattice thermal conductivity", "of": {"temperature_K": 300}, "method": {"name": "harmonic phonons by finite displacements in r²SCAN", "program": "Our DFT code for the forces and phonopy 4.13 for the interpolation, with our own scripts for the force constants and sums", "known_error": "In our tests of r²SCAN, 11 of 136 crystals with a measured structure had an imaginary mode, and in 7 crystals whose lowest mode was at 20i to 73i cm⁻¹, VASP's lay within 9 cm⁻¹ of it."}, "notes": ["Wavevectors q are in the reciprocal axes of the conventional cell.", "The remaining notes are on the crystal's structure and ground state.", "In a wide-gap oxide of Ti, V, Nb, Ta, Mo or W, the gap in r²SCAN is typically 0 to 15% below the measured edge of absorption, by our tests."], "caution": "Some of these results are doubtful; see the notes after them.", "values": {"conductivity_W_per_m_K": null}, "structure": {"cell": {"a": 9.852, "b": 5.699, "c": 5.731, "beta": 125.46}, "sites": [["Sr", "4i", 0.2498, 0, 0.7438], ["Sc", "2a", 0, 0, 0], ["Nb", "2d", 0, 0.5, 0.5], ["O", "4i", 0.2569, 0, 0.1907], ["O", "8j", 0.0355, 0.2555, 0.2926]], "relaxed_in": "r²SCAN", "starting_structure": "a calculated one from the Open Quantum Materials Database"}, "ground_state": {"method": "r²SCAN", "program": "our DFT code", "energy_above_hull_meV_per_atom": 0, "magnetic_order": "none"}, "notes_on_the_results": {"notes": ["No conductivity was calculated, since the Boltzmann equation needs every phonon to be real.", "There are imaginary modes at 1 of the 6 wavevectors that were calculated. The lowest calculated mode is 54i cm⁻¹ at the zone-boundary point q = (1, 0, 0). It has 59% of its kinetic energy on O and 41% on Sr. O moves furthest. So the crystal would distort at 0 K, unless zero-point motion prevents it. Heat can make such a structure stable, which harmonic phonons can't show."]}, "run_times": {"this_property": ["Our DFT code, r²SCAN single point, 23 runs (10 atoms, 128 k-points): 18 to 31 s each on 4 vCPUs (AMD EPYC), summing to 11 min.", "Our DFT code, r²SCAN single point, 62 runs (20 atoms, 64 k-points): 9 to 15 s each on 16 vCPUs, summing to 11 min.", "Our DFT code, r²SCAN DFPT permittivity and Born charges with their ground state (10 atoms, 4×4×4 k-mesh, further k-points of its own for the field's response): 11 s on 16 vCPUs (AMD EPYC).", "phonopy, phonon spectrum and thermal properties from given force constants (10 atoms): 5 s on 4 vCPUs (AMD EPYC).", "phonopy, phonon density of states from given force constants (10 atoms): 3 s on 4 vCPUs (AMD EPYC).", "Together these used 3.8 vCPU-hours."]}}